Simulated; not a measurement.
{"material": "amorphous SiO₂/largely crystalline HfO₂ with an oxide layer of 50% Tb and 50% W", "family": "dipole layers between amorphous silica and largely crystalline hafnia", "design": {"dopant": "W", "codopant": "Tb", "share": 50}, "added_cations_1e14_per_cm2": {"Tb": 3.63, "W": 3.63}, "method": "Learned potentials made this structure. NEP89 quenched the two films, and PET-MAD relaxed them, and then, with every mass set to 25 u, melted the middle of the stack at 5000 K, held it at 3200 K for 4.5 ps, cooled it to 1400 K in 9 ps and then to 100 K, and relaxed it. r²SCAN in our DFT code at 500 eV (PAW, Γ point, dipole correction) then relaxed it for up to 12 steps, towards 0.12 eV/Å. Atoms tagged 0 stayed where the potentials put them, and those tagged 2 moved as one body. The undoped stacks' and crystalline oxides' values were calculated beforehand in our DFT code, with the same PAW files. A threshold shift is the vacuum step of a blank, which is the same stack with a layer of HfO₂, less this stack's. The learned potential is poor for open 4f shells, so it melted Y in place of Tb, and only the DFT relaxation tells the two apart. There Tb is trivalent, with its 4f electrons held in the core, so their levels are left out of the gap.", "check_against_measurements": "This method missed its check: for six elements, differences between mean shifts were 0.32 V off, where 0.25 was allowed and predicting no change gives 0.44. That supports a large change's direction, and not its size. The other quantities are unchecked. No measured shift was compared for Tb. No measured shift was compared for W.", "limits": "There is no silicon channel, gate metal or fixed charge, and the layer was put at the interface by hand. The potentials have no explicit long-range electrostatics. PET-MAD's energies favour large dipoles more than r²SCAN's do, so it probably exaggerates differences between layers. The slab's free faces can set its gap. The melt's height is fixed by an assumed volume for each oxide, which the added thickness mostly repeats.", "note": "This is one small glass. Its step scatters from glass to glass by 0.6 to 1.2 V, depending on the layer, so only the mean of many is a prediction. A state's shares are as our DFT code divides it among the atoms, and another division would give other shares.", "caution": "Some of these results are doubtful; see the notes after them.", "zero_of_the_shifts": "The blank only adds HfO₂ to HfO₂, which should shift nothing, yet its vacuum step lies 0.26 ± 0.05 V from that of the stack with no layer, for an unknown cause. So the zero of these shifts is unsure by about that much, and those from the blank were mostly more negative than the measured ones. This layer's mean shift is negative from the blank and positive from the stack with no layer, so the calculation doesn't show which way it moves a threshold.", "threshold_shift_of_all_cells_V": {"mean": -0.208, "standard_error": 0.063, "cells": 125, "mean_from_the_stack_with_no_layer": 0.048}, "r2SCAN": {"vacuum_step_hafnia_less_silica_eV": -1.569, "slab_gap_eV": 3.663, "highest_filled_state_shares": {"O": 0.95, "Si": 0.0, "Hf": 0.04, "Tb": 0.01, "W": 0.0}, "lowest_empty_state_shares": {"O": 0.4, "Si": 0.0, "Hf": 0.07, "Tb": 0.02, "W": 0.51}, "threshold_shift_V": -0.359, "largest_force_left_eV_per_angstrom": 0.251, "dopants": {"Tb": {"effective_coordination_number": 5.73, "oxygen_bond_angstrom": 2.281, "share_of_its_oxygens_on_Si": 0.1, "share_of_its_oxygens_on_Hf": 0.55}, "W": {"effective_coordination_number": 4.43, "oxygen_bond_angstrom": 1.839, "share_of_its_oxygens_on_Si": 0.05, "share_of_its_oxygens_on_Hf": 0.53}}, "Si_O_Si_bridges": 46, "oxygens_on_one_Si": 4, "O_O_bonds": 0}, "structure_from_the_learned_potentials": {"cell_angstrom": [10.5, 10.5, 30.0], "elements": "O O O O Si O O Si Si Si O O Si O O O O Si Si O O O O O Si Si O Si O O O O O Si Si Si O Si Si Si Si O O O O O O Si O O O O O O O O O O Si Si Si O O Si O O Si O O O Si O O O O O Hf O O Hf O O O O Hf O O O O O O O Hf O Hf O Hf O O Hf O O Hf Hf Hf Hf O Hf Hf O O Hf O O Hf O O O O O O Hf Hf O Hf O O O O O Hf Hf Hf O O Hf O Hf O O Hf O O O Tb O W O Tb O O O Tb O O O O O O O O O O W O W Tb O W O", "tags": "10110100000110001001000101100101011111111000110110010101111011101001000121111222212212211111221112221112111221121212212121112112121222221221122211111111111111111111111111", "positions_angstrom": [[1.51, 5.704, 10.431], [8.428, 9.501, 7.373], [1.114, 2.62, 9.652], [9.069, 7.966, 11.813], [6.46, 1.243, 5.897], [9.456, 6.225, 9.807], [7.334, 5.438, 5.614], [0.918, 10.482, 6.411], [5.293, 10.36, 8.141], [8.407, 6.592, 6.072], [3.147, 2.494, 5.98], [3.851, 6.375, 14.628], [8.357, 7.17, 10.594], [2.041, 4.934, 5.95], [6.105, 4.55, 7.863], [6.341, 0.931, 7.489], [5.044, 10.224, 9.725], [0.314, 2.493, 8.224], [7.405, 8.448, 8.069], [1.721, 10.347, 10.009], [0.814, 1.424, 7.133], [8.409, 8.034, 5.242], [5.873, 8.886, 7.68], [4.979, 5.169, 10.148], [0.693, 5.272, 6.818], [4.925, 10.159, 11.359], [5.373, 1.19, 11.785], [3.574, 0.929, 6.025], [9.287, 2.164, 8.617], [5.168, 2.652, 9.535], [3.861, 0.274, 7.501], [3.394, 9.978, 11.937], [2.281, 0.068, 5.513], [0.574, 9.57, 9.192], [10.383, 8.042, 12.749], [1.35, 5.333, 11.981], [4.019, 3.677, 14.295], [0.523, 6.526, 9.481], [8.951, 1.237, 9.901], [4.013, 5.128, 13.603], [1.868, 10.362, 11.632], [7.872, 6.982, 7.564], [10.147, 10.115, 5.462], [5.003, 0.852, 5.227], [5.365, 5.543, 12.768], [0.619, 8.092, 9.793], [0.218, 3.897, 7.482], [6.144, 2.171, 10.759], [1.571, 1.413, 12.042], [9.927, 5.966, 6.047], [1.153, 6.205, 8.045], [7.26, 6.141, 11.164], [7.592, 0.254, 5.236], [0.867, 9.289, 12.359], [3.555, 4.084, 7.99], [7.374, 1.282, 10.168], [0.605, 6.574, 12.708], [6.608, 3.562, 11.474], [0.645, 2.484, 11.236], [6.264, 4.364, 6.232], [6.068, 5.098, 11.371], [9.669, 10.302, 9.587], [0.603, 3.892, 12.032], [4.898, 4.13, 8.904], [9.641, 1.881, 11.22], [6.743, 2.852, 5.782], [3.355, 4.049, 6.365], [2.822, 5.145, 12.539], [0.94, 9.397, 7.615], [4.732, 4.597, 5.676], [8.635, 9.6, 5.764], [7.645, 8.296, 9.661], [4.599, 9.535, 22.958], [8.667, 9.448, 19.251], [9.896, 2.753, 16.487], [5.969, 2.469, 18.866], [1.966, 2.409, 20.595], [7.368, 0.789, 24.718], [2.07, 9.534, 22.752], [0.828, 2.536, 24.34], [7.368, 7.791, 24.729], [5.589, 6.415, 18.028], [7.368, 4.284, 24.724], [4.924, 4.29, 24.766], [4.19, 2.544, 15.893], [4.924, 7.784, 24.769], [4.603, 2.538, 22.953], [8.521, 7.715, 21.141], [8.544, 0.778, 21.123], [8.466, 4.277, 21.169], [2.81, 4.285, 20.992], [1.364, 9.228, 15.67], [6.073, 2.536, 24.346], [9.846, 9.535, 22.961], [2.992, 9.874, 16.744], [8.041, 6.432, 18.882], [7.255, 2.596, 20.609], [4.926, 0.788, 24.769], [7.319, 6.044, 22.769], [6.071, 9.535, 24.35], [0.353, 8.308, 17.849], [3.283, 7.87, 20.978], [9.644, 0.707, 19.292], [0.823, 6.036, 24.342], [4.706, 0.86, 19.398], [1.998, 9.583, 20.673], [0.73, 0.676, 20.593], [3.485, 7.786, 23.238], [6.067, 6.037, 24.35], [3.273, 2.36, 19.103], [2.388, 1.513, 16.275], [8.732, 7.788, 23.251], [3.19, 6.102, 19.04], [7.318, 9.537, 22.765], [7.257, 5.946, 20.695], [4.602, 6.038, 22.95], [10.18, 4.29, 24.771], [1.867, 3.976, 16.868], [2.121, 7.789, 24.716], [6.079, 0.861, 20.889], [9.848, 6.039, 22.957], [1.887, 6.187, 20.588], [7.145, 9.458, 20.653], [3.286, 0.806, 21.115], [3.488, 4.287, 23.234], [5.973, 7.536, 20.596], [1.005, 6.468, 15.882], [2.074, 2.538, 22.752], [3.095, 9.76, 18.976], [2.121, 4.283, 24.709], [4.474, 7.888, 19.135], [3.49, 0.786, 23.235], [8.736, 4.288, 23.249], [10.181, 0.787, 24.769], [9.85, 2.54, 22.957], [0.826, 9.534, 24.342], [0.281, 5.824, 19.599], [8.738, 0.787, 23.246], [2.121, 0.784, 24.706], [4.511, 4.108, 16.975], [9.707, 7.509, 19.333], [2.072, 6.042, 22.756], [10.179, 7.784, 24.773], [7.323, 2.542, 22.763], [5.314, 8.17, 13.964], [6.53, 6.801, 15.271], [0.948, 2.468, 17.267], [4.36, 9.743, 15.266], [3.101, 5.922, 16.645], [5.649, 9.553, 19.279], [3.545, 8.002, 17.229], [0.67, 2.874, 19.071], [7.576, 2.689, 17.066], [9.888, 8.219, 14.294], [7.757, 0.487, 16.998], [7.517, 4.88, 16.756], [4.675, 0.59, 17.303], [5.692, 8.944, 12.028], [0.734, 8.072, 20.631], [5.989, 4.378, 20.639], [6.866, 9.734, 14.607], [0.558, 0.639, 17.811], [8.524, 2.317, 19.03], [6.3, 10.29, 16.175], [6.382, 8.701, 17.009], [0.112, 7.95, 16.034], [4.467, 4.225, 19.158], [6.038, 1.854, 15.634], [7.13, 6.599, 16.92], [8.825, 7.431, 16.624]]}, "structure_after_r2SCAN": {"cell_angstrom": [10.5, 10.5, 30.0], "elements": "O O O O Si O O Si Si Si O O Si O O O O Si Si O O O O O Si Si O Si O O O O O Si Si Si O Si Si Si Si O O O O O O Si O O O O O O O O O O Si Si Si O O Si O O Si O O O Si O O O O O Hf O O Hf O O O O Hf O O O O O O O Hf O Hf O Hf O O Hf O O Hf Hf Hf Hf O Hf Hf O O Hf O O Hf O O O O O O Hf Hf O Hf O O O O O Hf Hf Hf O O Hf O Hf O O Hf O O O Tb O W O Tb O O O Tb O O O O O O O O O O W O W Tb O W O", "tags": "10110100000110001001000101100101011111111000110110010101111011101001000121111222212212211111221112221112111221121212212121112112121222221221122211111111111111111111111111", "positions_angstrom": [[1.663, 5.767, 10.462], [8.428, 9.501, 7.373], [1.138, 2.646, 9.633], [9.135, 7.98, 11.852], [6.46, 1.243, 5.897], [9.567, 6.25, 9.844], [7.334, 5.438, 5.614], [0.918, 10.482, 6.411], [5.293, 10.36, 8.141], [8.407, 6.592, 6.072], [3.147, 2.494, 5.98], [4.153, 6.51, 14.679], [8.448, 7.199, 10.592], [2.041, 4.934, 5.95], [6.105, 4.55, 7.863], [6.341, 0.931, 7.489], [5.108, 10.228, 9.74], [0.314, 2.493, 8.224], [7.405, 8.448, 8.069], [1.812, 10.39, 9.951], [0.814, 1.424, 7.133], [8.409, 8.034, 5.242], [5.873, 8.886, 7.68], [4.998, 5.184, 10.136], [0.693, 5.272, 6.818], [5.003, 10.204, 11.38], [5.418, 1.243, 11.791], [3.574, 0.929, 6.025], [9.287, 2.164, 8.617], [5.192, 2.658, 9.536], [3.861, 0.274, 7.501], [3.468, 10.007, 11.918], [2.281, 0.068, 5.513], [0.633, 9.594, 9.198], [10.502, 8.093, 12.724], [1.476, 5.378, 12.013], [4.379, 3.82, 14.342], [0.631, 6.551, 9.511], [8.997, 1.256, 9.926], [4.204, 5.262, 13.643], [1.96, 10.406, 11.572], [7.872, 6.982, 7.564], [10.147, 10.115, 5.462], [5.003, 0.852, 5.227], [5.472, 5.644, 12.702], [0.708, 8.12, 9.804], [0.218, 3.897, 7.482], [6.191, 2.207, 10.753], [1.648, 1.446, 12.004], [9.927, 5.966, 6.047], [1.153, 6.205, 8.045], [7.344, 6.147, 11.082], [7.592, 0.254, 5.236], [0.953, 9.328, 12.261], [3.555, 4.084, 7.99], [7.422, 1.295, 10.203], [0.68, 6.608, 12.705], [6.664, 3.604, 11.442], [0.712, 2.523, 11.224], [6.264, 4.364, 6.232], [6.132, 5.142, 11.316], [9.738, 10.329, 9.623], [0.731, 3.932, 12.022], [4.898, 4.13, 8.904], [9.7, 1.935, 11.225], [6.743, 2.852, 5.782], [3.355, 4.049, 6.365], [2.892, 5.209, 12.72], [0.94, 9.397, 7.615], [4.732, 4.597, 5.676], [8.635, 9.6, 5.764], [7.719, 8.319, 9.657], [5.371, 9.82, 23.099], [9.442, 9.744, 19.419], [10.526, 2.693, 16.644], [6.654, 2.752, 18.92], [2.696, 2.679, 20.742], [8.14, 1.074, 24.859], [2.842, 9.818, 22.893], [1.6, 2.82, 24.482], [8.139, 8.076, 24.871], [6.271, 6.524, 18.188], [8.139, 4.569, 24.865], [5.696, 4.574, 24.908], [4.773, 2.744, 15.934], [5.696, 8.068, 24.91], [5.375, 2.822, 23.094], [9.261, 7.977, 21.279], [9.331, 1.069, 21.287], [9.213, 4.546, 21.296], [3.57, 4.572, 21.098], [1.788, 9.487, 15.713], [6.844, 2.821, 24.488], [10.618, 9.82, 23.102], [3.368, 10.16, 16.974], [8.777, 6.644, 18.978], [7.993, 2.898, 20.719], [5.697, 1.073, 24.91], [8.091, 6.329, 22.91], [6.843, 9.82, 24.491], [0.805, 8.371, 17.814], [4.059, 8.152, 21.163], [10.469, 0.98, 19.558], [1.594, 6.321, 24.484], [5.427, 1.17, 19.524], [2.829, 9.83, 20.831], [1.528, 0.92, 20.863], [4.256, 8.071, 23.379], [6.839, 6.322, 24.491], [3.924, 2.634, 19.204], [2.947, 1.838, 16.312], [9.503, 8.072, 23.392], [3.9, 6.444, 19.136], [8.089, 9.822, 22.906], [7.972, 6.224, 20.813], [5.373, 6.323, 23.091], [10.952, 4.574, 24.912], [2.233, 4.286, 17.184], [2.893, 8.074, 24.857], [6.843, 1.198, 21.012], [10.619, 6.324, 23.098], [2.688, 6.502, 20.727], [7.897, 9.748, 20.779], [4.077, 1.111, 21.239], [4.259, 4.572, 23.376], [6.73, 7.828, 20.608], [1.448, 6.707, 15.76], [2.846, 2.823, 22.893], [3.853, 9.979, 19.098], [2.893, 4.568, 24.85], [5.302, 8.208, 19.031], [4.261, 1.071, 23.376], [9.507, 4.573, 23.391], [10.952, 1.072, 24.911], [10.622, 2.824, 23.098], [1.598, 9.818, 24.483], [1.047, 6.073, 19.804], [9.51, 1.072, 23.388], [2.892, 1.069, 24.847], [4.948, 4.335, 17.0], [10.428, 7.717, 19.496], [2.843, 6.327, 22.897], [10.95, 8.069, 24.915], [8.095, 2.827, 22.904], [5.544, 8.364, 14.139], [6.871, 6.922, 15.425], [1.594, 2.636, 17.427], [4.745, 10.071, 15.4], [3.47, 6.166, 16.762], [6.39, 9.903, 19.451], [3.956, 8.26, 17.271], [1.251, 2.926, 19.27], [8.229, 2.768, 17.152], [10.207, 8.389, 14.298], [8.185, 0.544, 17.09], [8.182, 5.014, 16.787], [5.17, 0.86, 17.428], [5.801, 9.06, 12.142], [1.51, 8.401, 20.643], [6.732, 4.642, 20.712], [7.229, 9.772, 14.774], [1.5, 0.722, 18.042], [9.183, 2.439, 19.126], [6.678, 10.466, 16.292], [6.561, 8.869, 17.226], [0.562, 8.186, 15.981], [5.161, 4.537, 19.21], [6.602, 2.005, 15.707], [7.712, 6.702, 16.956], [9.213, 7.703, 16.569]]}, "notes_on_the_results": {"known_limit": "Where our DFT code holds a lanthanide's 4f shell in the core, it uses pslibrary's PAW files with an added f projector. That projector was set by agreement with VASP, so a repeat in VASP isn't wholly independent. "}, "run_times": ["melt and quench of 2 cells with the learned potential PET-MAD, 64 runs (170 atoms): 2,822 to 5,839 s each on 4 vCPUs (AMD EPYC, Intel Xeon).", "r²SCAN relaxation in our DFT code, 128 runs (170 atoms): 163 to 1,241 s each on 16 vCPUs (AMD EPYC, Intel Xeon).", "HSE06 single point in our DFT code, 3 runs (170 atoms): 606 to 1,069 s each on 16 vCPUs (AMD EPYC, Intel Xeon)."]}